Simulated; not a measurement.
{"material": "Fm-3m TiC(100) on Pm-3m MgAg(100)", "family": "joints between two conductors", "design": {"substrate": "MgAg", "film": "TiC", "fit": 1}, "method": "One abrupt interface between two stoichiometric slabs in vacuum, at 0 K, with the film strained to the substrate. Indices are on the axes of each space group's standard setting. Each crystal was relaxed beforehand in r²SCAN+rVV10 in VASP. The learned potential PET-MAD ranked its faces and endings, and with D3 chose the arrangement, and but for magnetic metals and some other magnets set the film's thinning and inner displacements and each slab's far face, which DFT holds as they are. r²SCAN+rVV10 in our DFT code (PAW, 480 eV, dipole correction) relaxed up to 6 Å on each side of the interface, and the same atoms of each slab alone, for up to three pairs of endings. The values are those of the pair with the highest work of separation less the cost of its two cuts, which is the potential's less what the bare slabs gain in DFT.", "check_against_measurements": {"summary": "The works were compared with published values for 30 pairs. The 6 pairs of solid elements, whose values rest on estimated surface energies, were 0.27 J/m² off (root mean square), but the 24 of a metal on a carbide, nitride or boride, mostly measured as liquid drops and then raised by 28% (the median by which the solid metals' calculated surface energies exceed their liquids' measured surface tensions), were 1.3 J/m² too high on average, and their differences hardly beat predicting none (1.15 against 1.26 J/m²). The work functions of 41 faces, nearly all of elements, were 0.31 eV off, and 0.11 eV too low on average. Works between other compounds, and the distance, are unchecked. About a fifth of the library was added after this comparison: most of its magnets, ordered alloys and semimetals, every crystal of over 24 atoms, and those with Pr, Nd or a noble gas.", "properties": {"work of separation": {"bar": "missed, with an error in a change of 1.18 J/m², against a bar of 0.45 and 1.44 for predicting no change", "least_change_taken_as_resolved": "1.45 J/m²"}, "contact potential": {"bar": "missed, with an error in a change of 0.41 eV, against a bar of 0.30 and 0.82 for predicting no change", "least_change_taken_as_resolved": "0.45 eV"}}}, "warnings": ["Nothing tests how far the two crystals would react in time, or whether this interface could be grown. Other faces, endings or oxygen contents can give very different values."], "caution": "Some of these results are doubtful; see the notes after them.", "substrate": {"formula": "MgAg", "space_group": "Pm-3m", "lattice_lengths_A": [3.286, 3.286, 3.286], "face": "(100)", "cells_in_the_ending": 1, "outer_planes_before_relaxing": "Ag, Mg at 1.6 Å", "on_the_relaxed_bare_face": "each element's outermost atom lies at a depth of 0.0 Å for Ag and 1.5 Å for Mg", "bare_work_function_eV": 4.28}, "film": {"formula": "TiC", "space_group": "Fm-3m", "lattice_lengths_A": [4.326, 4.326, 4.326], "face": "(100)", "cells_in_the_ending": 1, "outer_planes_before_relaxing": "TiC, TiC at 2.2 Å", "on_the_relaxed_bare_face": "each element's outermost atom lies at a depth of 0.0 Å for C and 0.1 Å for Ti", "note": "The lattice lengths are the unstrained crystal's, and the bare levels the strained film's.", "bare_work_function_eV": 4.59}, "fit": "9 cells of TiC(100) on 8 of MgAg(100), with [01-1] along [011], in 86.4 Å² and 172 atoms; the film is strained by +1.3% and +1.3% in the plane and −0.4% along its normal", "values": {"work_of_separation_J_per_m2": 1.72, "shortest_distance_across_A": 2.19, "contact_potential_eV": 0.31}, "standard_errors": {}, "definitions": {"work_of_separation_J_per_m2": "The energy to part the interface into two relaxed slabs, with the film still strained.", "shortest_distance_across_A": "The shortest distance between an atom of the substrate and one of the film.", "contact_potential_eV": "The film's work function less the substrate's, on the bare faces that join."}, "search": ["the learned potential PET-MAD, with D3's dispersion, relaxed 32 placings of 2 pairs of endings, and has a work of separation of 1.99 J/m² for this one", "MgAg ends, before relaxing and in one cell of its face, in Ag, Mg at 1.6 Å", "TiC ends, before relaxing and in one cell of its face, in TiC, TiC at 2.2 Å"], "other_endings": ["in the same DFT with MgAg ending in Mg, Ag at 1.6 Å, which ranks 0.11 J/m² behind: contact potential +1.03 eV and work of separation 1.62 J/m², with a bare work function of 3.56 eV for MgAg and C–Mg nearest across (its joined cell's furthest atom, of Mg, moved 0.49 Å)"], "bonding": "shortest distance across 2.19 Å (C–Ag, the film's atom first); contacts within 1.17 times their covalent radii and 0.7 Å of both atoms' shortest: C–Ag 4.6 per nm² at 2.19 Å, C–Mg 1.2 per nm² at 2.29 Å, Ti–Ag 9.3 per nm² at 2.71–3.21 Å", "structure": {"cell_A": [[6.572, 6.572, 0.0], [-6.572, 6.572, 0.0], [0.0, 0.0, 38.4]], "symbols": "Mg Ag Mg Ag Mg Ag Mg Ag Mg Ag Mg Ag Mg Ag Mg Ag Mg Ag Mg Ag Mg Ag Mg Ag Mg Ag Mg Ag Mg Ag Mg Ag Mg Ag Mg Ag Mg Ag Mg Ag Mg Ag Mg Ag Mg Ag Mg Ag Mg Ag Mg Ag Mg Ag Mg Ag Mg Ag Mg Ag Mg Ag Mg Ag Ti C Ti C Ti C Ti C Ti C Ti C Ti C Ti C Ti C Ti C Ti C Ti C Ti C Ti C Ti C Ti C Ti C Ti C Ti C Ti C Ti C Ti C Ti C Ti C Ti C Ti C Ti C Ti C Ti C Ti C Ti C Ti C Ti C Ti C Ti C Ti C Ti C Ti C Ti C Ti C Ti C Ti C Ti C Ti C Ti C Ti C Ti C Ti C Ti C Ti C Ti C Ti C Ti C Ti C", "substrate_atoms": 64, "positions_from_the_learned_potential_A": [[3.29, 9.86, 7.04], [-1.64, 4.93, 8.58], [3.29, 9.86, 10.25], [-1.64, 4.93, 11.85], [3.29, 9.86, 13.49], [-1.75, 4.82, 15.22], [3.28, 9.86, 18.24], [-1.23, 5.35, 18.46], [-3.29, 6.57, 7.04], [-1.64, 8.22, 8.58], [-3.29, 6.57, 10.25], [-1.64, 8.21, 11.85], [-3.29, 6.57, 13.49], [-1.65, 8.23, 15.08], [-3.29, 6.44, 16.85], [-1.78, 8.35, 18.2], [6.57, 6.57, 7.04], [1.64, 1.64, 8.58], [0.0, 13.14, 10.25], [1.64, 1.64, 11.85], [0.0, 0.0, 13.49], [1.65, 1.65, 15.08], [6.57, 6.57, 16.49], [-4.79, 8.34, 18.2], [-0.0, 3.29, 7.04], [1.64, 4.93, 8.58], [0.0, 3.29, 10.25], [1.64, 4.93, 11.85], [-0.0, 3.29, 13.49], [1.65, 4.92, 15.08], [-0.12, 3.28, 16.85], [1.78, 4.79, 18.21], [-0.0, 6.57, 7.04], [1.64, 8.22, 8.58], [0.0, 6.57, 10.25], [1.64, 8.21, 11.85], [-0.0, 6.57, 13.49], [1.75, 8.32, 15.22], [-0.0, 6.57, 16.49], [1.22, 7.79, 18.46], [-0.0, 9.86, 7.04], [-4.93, 4.93, 8.58], [0.0, 9.86, 10.25], [1.64, 11.5, 11.85], [-0.0, 9.86, 13.49], [1.75, 11.4, 15.22], [0.12, 9.86, 16.85], [1.22, 11.92, 18.46], [3.29, 3.29, 7.04], [4.93, 4.93, 8.58], [-3.29, 9.86, 10.25], [4.93, 4.93, 11.85], [3.29, 3.29, 13.49], [-1.66, 11.48, 15.08], [3.28, 3.28, 16.52], [4.79, 4.79, 18.2], [3.29, 6.57, 7.04], [-1.64, 1.64, 8.58], [3.29, 6.57, 10.25], [4.93, 8.21, 11.85], [3.29, 6.57, 13.49], [-1.75, 1.75, 15.22], [3.28, 6.69, 16.84], [5.34, 7.79, 18.46], [1.09, 7.67, 31.27], [-1.11, 7.67, 31.36], [-1.11, 7.67, 29.19], [1.08, 7.67, 29.21], [1.08, 7.67, 27.06], [-1.1, 7.67, 27.06], [-1.1, 7.67, 24.92], [1.09, 7.67, 24.91], [1.09, 7.68, 22.79], [-1.11, 7.67, 22.76], [-1.11, 7.67, 20.75], [1.08, 7.67, 20.63], [3.28, 9.86, 31.27], [1.09, 9.86, 31.36], [1.08, 9.86, 29.19], [3.27, 9.86, 29.21], [3.28, 9.86, 27.06], [1.09, 9.86, 27.06], [1.09, 9.86, 24.92], [3.28, 9.86, 24.9], [3.27, 9.86, 22.76], [1.09, 9.86, 22.74], [1.07, 9.86, 20.68], [3.27, 9.86, 20.53], [-1.11, 5.48, 31.27], [-3.3, 5.48, 31.36], [-3.3, 5.48, 29.19], [-1.11, 5.48, 29.21], [-1.11, 5.48, 27.06], [-3.3, 5.48, 27.06], [-3.3, 5.48, 24.92], [-1.11, 5.48, 24.91], [-1.12, 5.47, 22.79], [-3.3, 5.48, 22.74], [-3.3, 5.49, 20.68], [-1.1, 5.48, 20.63], [3.28, 5.48, 31.27], [1.09, 5.48, 31.36], [1.08, 5.48, 29.19], [3.27, 5.48, 29.21], [3.28, 5.48, 27.06], [1.09, 5.48, 27.06], [1.08, 5.48, 24.92], [3.28, 5.48, 24.9], [3.27, 5.47, 22.79], [1.09, 5.47, 22.76], [1.08, 5.48, 20.75], [3.27, 5.48, 20.55], [5.47, 7.67, 31.27], [3.28, 7.67, 31.36], [3.28, 7.67, 29.19], [5.47, 7.67, 29.21], [5.47, 7.67, 27.06], [3.28, 7.67, 27.06], [3.28, 7.67, 24.92], [5.46, 7.67, 24.91], [5.45, 7.68, 22.79], [3.27, 7.67, 22.74], [3.27, 7.65, 20.69], [5.47, 7.66, 20.63], [1.09, 3.29, 31.27], [-1.11, 3.29, 31.36], [-1.11, 3.29, 29.19], [1.08, 3.29, 29.21], [1.08, 3.29, 27.06], [-1.1, 3.29, 27.06], [-1.11, 3.29, 24.92], [1.08, 3.29, 24.9], [1.09, 3.29, 22.79], [-1.11, 3.29, 22.74], [-1.09, 3.29, 20.69], [1.08, 3.29, 20.55], [-1.11, 9.86, 31.27], [3.28, 3.29, 31.36], [3.28, 3.29, 29.19], [-1.11, 9.86, 29.21], [-1.11, 9.86, 27.06], [3.28, 3.29, 27.06], [3.28, 3.29, 24.92], [-1.11, 9.86, 24.9], [-1.12, 9.86, 22.79], [3.27, 3.29, 22.74], [3.27, 3.29, 20.66], [-1.11, 9.86, 20.55], [1.09, 12.05, 31.27], [5.47, 5.48, 31.36], [5.47, 5.48, 29.19], [1.08, 12.05, 29.21], [1.08, 12.05, 27.06], [5.47, 5.48, 27.06], [5.47, 5.48, 24.92], [1.09, 12.05, 24.91], [1.09, 12.04, 22.79], [5.46, 5.47, 22.76], [5.47, 5.48, 20.75], [1.08, 12.05, 20.63], [-3.3, 7.67, 31.27], [1.09, 1.1, 31.36], [1.08, 1.1, 29.19], [-3.3, 7.67, 29.21], [-3.3, 7.67, 27.06], [1.09, 1.1, 27.06], [1.08, 1.1, 24.92], [-3.3, 7.67, 24.9], [-3.3, 7.68, 22.79], [1.09, 1.1, 22.76], [1.08, 1.1, 20.75], [-3.3, 7.67, 20.54]], "relaxed_positions_A": [[3.29, 9.86, 7.04], [-1.64, 4.93, 8.58], [3.29, 9.86, 10.25], [-1.64, 4.93, 11.85], [3.29, 9.86, 13.49], [-1.72, 4.85, 15.17], [3.28, 9.86, 18.28], [-1.23, 5.35, 18.47], [-3.29, 6.57, 7.04], [-1.64, 8.22, 8.58], [-3.29, 6.57, 10.25], [-1.64, 8.21, 11.85], [-3.29, 6.57, 13.49], [-1.65, 8.22, 15.1], [-3.29, 6.42, 16.86], [-1.79, 8.37, 18.22], [6.57, 6.57, 7.04], [1.64, 1.64, 8.58], [0.0, 13.14, 10.25], [1.64, 1.64, 11.85], [0.0, 0.0, 13.49], [1.65, 1.65, 15.1], [6.57, 6.57, 16.52], [-4.77, 8.36, 18.23], [-0.0, 3.29, 7.04], [1.64, 4.93, 8.58], [0.0, 3.29, 10.25], [1.64, 4.93, 11.85], [0.0, 3.29, 13.49], [1.65, 4.92, 15.1], [-0.14, 3.29, 16.87], [1.8, 4.77, 18.24], [-0.0, 6.57, 7.04], [1.64, 8.22, 8.58], [0.0, 6.57, 10.25], [1.64, 8.21, 11.85], [0.0, 6.57, 13.49], [1.72, 8.29, 15.17], [0.0, 6.57, 16.52], [1.22, 7.8, 18.47], [-0.0, 9.86, 7.04], [-4.93, 4.93, 8.58], [0.0, 9.86, 10.25], [1.64, 11.5, 11.85], [0.0, 9.86, 13.49], [1.72, 11.42, 15.17], [0.15, 9.86, 16.86], [1.22, 11.92, 18.47], [3.29, 3.29, 7.04], [4.93, 4.93, 8.58], [-3.29, 9.86, 10.25], [4.93, 4.93, 11.85], [3.29, 3.29, 13.49], [-1.65, 11.49, 15.1], [3.28, 3.29, 16.53], [4.78, 4.77, 18.23], [3.29, 6.57, 7.04], [-1.64, 1.64, 8.58], [3.29, 6.57, 10.25], [4.93, 8.21, 11.85], [3.29, 6.57, 13.49], [-1.72, 1.72, 15.17], [3.28, 6.72, 16.86], [5.34, 7.8, 18.47], [1.08, 7.67, 31.28], [-1.11, 7.67, 31.38], [-1.11, 7.67, 29.21], [1.08, 7.67, 29.22], [1.08, 7.67, 27.07], [-1.11, 7.67, 27.08], [-1.11, 7.67, 24.94], [1.08, 7.67, 24.92], [1.09, 7.68, 22.81], [-1.11, 7.68, 22.77], [-1.1, 7.66, 20.74], [1.08, 7.67, 20.65], [3.27, 9.86, 31.28], [1.08, 9.86, 31.38], [1.08, 9.86, 29.21], [3.27, 9.86, 29.22], [3.27, 9.86, 27.07], [1.08, 9.86, 27.08], [1.09, 9.86, 24.93], [3.27, 9.86, 24.91], [3.27, 9.86, 22.79], [1.08, 9.86, 22.76], [1.08, 9.86, 20.7], [3.28, 9.86, 20.57], [-1.11, 5.48, 31.28], [-3.3, 5.48, 31.38], [-3.3, 5.48, 29.21], [-1.11, 5.48, 29.22], [-1.11, 5.48, 27.07], [-3.3, 5.48, 27.08], [-3.3, 5.48, 24.93], [-1.11, 5.48, 24.92], [-1.12, 5.47, 22.81], [-3.3, 5.48, 22.76], [-3.3, 5.49, 20.7], [-1.11, 5.48, 20.65], [3.27, 5.48, 31.28], [1.08, 5.48, 31.38], [1.08, 5.48, 29.21], [3.27, 5.48, 29.22], [3.27, 5.48, 27.07], [1.08, 5.48, 27.08], [1.08, 5.48, 24.94], [3.27, 5.48, 24.91], [3.27, 5.47, 22.81], [1.09, 5.47, 22.77], [1.07, 5.49, 20.74], [3.27, 5.48, 20.53], [5.46, 7.67, 31.28], [3.27, 7.67, 31.38], [3.27, 7.67, 29.21], [5.46, 7.67, 29.22], [5.46, 7.67, 27.07], [3.28, 7.67, 27.08], [3.27, 7.67, 24.93], [5.47, 7.67, 24.92], [5.46, 7.68, 22.81], [3.27, 7.67, 22.76], [3.27, 7.66, 20.7], [5.47, 7.67, 20.65], [1.08, 3.29, 31.28], [-1.11, 3.29, 31.38], [-1.11, 3.29, 29.21], [1.08, 3.29, 29.22], [1.08, 3.29, 27.07], [-1.11, 3.29, 27.08], [-1.11, 3.29, 24.93], [1.08, 3.29, 24.91], [1.09, 3.29, 22.81], [-1.1, 3.29, 22.76], [-1.1, 3.29, 20.7], [1.09, 3.29, 20.54], [-1.11, 9.86, 31.28], [3.27, 3.29, 31.38], [3.27, 3.29, 29.21], [-1.11, 9.86, 29.22], [-1.11, 9.86, 27.07], [3.28, 3.29, 27.08], [3.27, 3.29, 24.93], [-1.11, 9.86, 24.91], [-1.12, 9.86, 22.81], [3.27, 3.29, 22.74], [3.27, 3.29, 20.64], [-1.11, 9.86, 20.53], [1.08, 12.05, 31.28], [5.47, 5.48, 31.38], [5.46, 5.48, 29.21], [1.08, 12.05, 29.22], [1.08, 12.05, 27.07], [5.47, 5.48, 27.08], [5.47, 5.48, 24.94], [1.08, 12.05, 24.92], [1.09, 12.04, 22.81], [5.46, 5.47, 22.77], [5.48, 5.49, 20.74], [1.08, 12.05, 20.65], [-3.3, 7.67, 31.28], [1.08, 1.1, 31.38], [1.08, 1.1, 29.21], [-3.3, 7.67, 29.22], [-3.3, 7.67, 27.07], [1.08, 1.1, 27.08], [1.08, 1.1, 24.94], [-3.3, 7.67, 24.91], [-3.3, 7.68, 22.81], [1.09, 1.1, 22.77], [1.07, 1.09, 20.74], [-3.3, 7.67, 20.53]], "largest_force_eV_per_A": 0.029}, "notes_on_the_results": {"warnings": ["The joined cell has rearranged, moving an atom of Mg in MgAg by 1.5 Å, and another search could end elsewhere.", "The crystals have begun to react or mix, and the values include that. These atoms have lost at least half of their shortest bonds to their own crystal, and are bonded to the other: 1 Mg of MgAg (from Ag to C)."]}, "run_times": ["structure search with the learned potential PET-MAD and D3 (172 atoms): 122 s on 16 vCPUs (Intel Xeon).", "r²SCAN+rVV10 relaxation of a slab in our DFT code, 5 runs (64 to 172 atoms): 33 to 432 s each on 16 vCPUs (Intel Xeon).", "r²SCAN+rVV10 single point of a slab in our DFT code, 5 runs (64 to 172 atoms): 34 to 949 s each on 16 vCPUs (AMD EPYC, Intel Xeon)."]}